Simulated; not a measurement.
{"formula": "NbSeBr3", "space_group": "P2/c", "property": "Seebeck coefficient against doping and temperature", "of": {"carriers": "electrons"}, "method": {"name": "Boltzmann equation at a constant relaxation time, on HSE06's bands with spin–orbit coupling, as our own script fitted them to its levels and r²SCAN's", "program": "The DFT code and BoltzTraP2 26.3.1", "known_error": "In our tests on 16 doped crystals with gaps under 1 eV in r²SCAN, it missed 66 measured coefficients by 20 μV/K in the median, and nine in ten by under 70. Our checks add no k-points between the lines that a note describes, so a value can occasionally be off by several times what they show, above all where many bands cross near an edge, as in a supercell."}, "notes": ["Each mass is that of one parabolic band with as many electrons and the same conductivity or Seebeck coefficient.", "The values without an axis are for grains of all orientations side by side. In so low a symmetry the axes are the conductivity's principal ones, which are found anew at each doping and temperature.", "While one sign of carrier conducts, the coefficient depends on how the relaxation time changes with energy, and not on its length. The second set of values has scattering in proportion to the density of states, which in doped crystals missed measurements by more, nearly always falling short, and sometimes had the wrong sign.", "The highest power factor is sought among the dopings of 10¹⁷ to 10²¹ per cm³ that give the coefficient the carriers' own sign, and leave the Fermi level within 0.5 eV of the gap.", "Doping only moves the Fermi level in the static crystal's bands, which is crude at 10²¹ per cm³. Phonon drag and polarons are left out, and whether the crystal can be so doped or so heated isn't calculated."], "caution": "The crystal's structure or ground state is in some doubt; see the notes after the results.", "structure": {"cell": {"a": 6.604, "b": 6.921, "c": 12.538, "beta": 99.07}, "sites": [["Nb", "4g", 0.0709, 0.142, 0.15], ["Se", "4g", 0.1637, 0.4143, 0.2996], ["Br", "4g", 0.1566, 0.1877, 0.5439], ["Br", "4g", 0.2556, 0.0639, 0.8074], ["Br", "4g", 0.3648, 0.2962, 0.0736]], "relaxed_in": "r²SCAN+rVV10", "starting_structure": "a calculated one from the Materials Project"}, "values": {"net_doping_per_cm3": [1e+18, 1e+19, 1e+20, 1e+21], "seebeck_coefficient_microvolt_per_K": {"300 K": [-582, -385, -200, -64], "600 K": [-679, -481, -286, -106], "900 K": [-725, -527, -330, -139]}, "seebeck_coefficient_with_scattering_by_density_of_states_microvolt_per_K": {"300 K": [-509, -312, -127, -13], "600 K": [-607, -409, -215, -50], "900 K": [-664, -466, -270, -86]}, "seebeck_coefficient_by_axis_microvolt_per_K": {"best conducting": {"300 K": [-591, -394, -210, -70], "600 K": [-684, -486, -290, -103], "900 K": [-722, -524, -326, -129]}, "second": {"300 K": [-562, -365, -178, -37], "600 K": [-668, -471, -277, -127], "900 K": [-748, -550, -356, -187]}, "third": {"300 K": [-552, -355, -166, -42], "600 K": [-651, -453, -259, -100], "900 K": [-717, -520, -324, -150]}}, "conductivity_over_relaxation_time_1e18_per_ohm_m_s": {"300 K": [0.017, 0.17, 1.6, 10], "600 K": [0.011, 0.11, 1.1, 7.9], "900 K": [0.0079, 0.079, 0.77, 6.1]}, "conductivity_over_relaxation_time_by_axis_1e18_per_ohm_m_s": {"best conducting": {"300 K": [0.036, 0.36, 3.5, 26], "600 K": [0.026, 0.26, 2.5, 19], "900 K": [0.018, 0.18, 1.8, 14]}, "second": {"300 K": [0.0082, 0.081, 0.72, 3.3], "600 K": [0.0047, 0.046, 0.44, 2.9], "900 K": [0.0034, 0.034, 0.33, 2.7]}, "third": {"300 K": [0.0058, 0.057, 0.49, 1.9], "600 K": [0.003, 0.03, 0.27, 1.6], "900 K": [0.0019, 0.019, 0.18, 1.4]}}, "undoped_seebeck_coefficient_microvolt_per_K": {"900 K": -219}, "undoped_seebeck_coefficient_with_scattering_by_density_of_states_microvolt_per_K": {"900 K": -208}, "undoped_seebeck_coefficient_by_axis_microvolt_per_K": {"best conducting": {"900 K": -568}, "second": {"900 K": 441}, "third": {"900 K": -55}}, "undoped_conductivity_over_relaxation_time_1e18_per_ohm_m_s": {"900 K": 0.00017}, "undoped_conductivity_over_relaxation_time_by_axis_1e18_per_ohm_m_s": {"best conducting": {"900 K": 0.00031}, "second": {"900 K": 0.00015}, "third": {"900 K": 4.7e-05}}, "undoped_carriers_of_each_sign_per_cm3": {"900 K": 1.3e+16}, "fermi_level_above_the_conduction_band_bottom_eV": {"300 K": [-0.11, -0.05, 0.02, 0.13], "600 K": [-0.29, -0.17, -0.05, 0.1], "900 K": [-0.5, -0.32, -0.14, 0.07]}, "conductivity_mass_in_electron_masses": {"300 K": [1.7, 1.7, 1.8, 2.7], "600 K": [2.5, 2.5, 2.6, 3.6], "900 K": [3.6, 3.6, 3.7, 4.6]}, "seebeck_mass_in_electron_masses": {"300 K": [2.0, 2.0, 2.1, 2.2], "600 K": [2.1, 2.1, 2.1, 1.9], "900 K": [2.0, 2.0, 2.0, 1.8]}, "highest_power_factor_over_relaxation_time_1e10_W_per_m_K2_s": {"300 K": 6.9, "600 K": 12, "900 K": 13}, "doping_at_that_power_factor_per_cm3": {"300 K": 2e+20, "600 K": 4e+20, "900 K": 5e+20}, "seebeck_coefficient_at_that_power_factor_microvolt_per_K": {"300 K": -142, "600 K": -178, "900 K": -189}, "gap_of_these_bands_eV": 1.68}, "ground_state": {"method": "r²SCAN+rVV10", "program": "dft", "energy_above_hull_meV_per_atom": 0, "magnetic_order": "none"}, "notes_on_the_results": {"notes": ["The bands are r²SCAN's, corrected by a fit to HSE06's own levels at 35 k-points. Near the edges the fit misses a point that is left out of it by about 2 meV, on average.", "The bands have a gap of 1.68 eV, against a gap of 0.97 eV in r²SCAN with spin–orbit coupling.", "The sums count the calculated bands' states within 1.2 eV of the band edges, with BoltzTraP2's limit on the Fermi function's argument (fd._FD_XMAX) set to 60. For the second set, our script finds the mean squared velocity at each energy in bins of 0.005 meV, on up to eight randomly shifted k-meshes.", "BoltzTraP2 interpolated the bands from 1,327 k-points that symmetry leaves distinct, and misses further points near the edges by about 1 meV. The crystal's lattice planes lie up to 12.4 Å apart, so each k-point near a band edge was put on a line of 16 across the zone, at right angles to those planes. As a check, the sums were repeated with lines of half as many, and with a Fourier series that is smoother from one line to the next, each time with other random shifts. That changes the given tables of Seebeck coefficients and conductivities by 2% or less, with a coefficient's size taken as at least 86 μV/K and at most 500.", "The undoped values hang on the gap, and the coefficient above all on the assumption that electrons and holes have the same relaxation time. At 900 K they hold only for a perfect crystal, since a real one's defects can outnumber so few carriers. At 300 and 600 K so few carriers cross the gap that they aren't given.", "The remaining notes are on the crystal's structure and ground state.", "At its size, the gap in r²SCAN+rVV10 is typically 20 to 40% too narrow, by our tests, and can be under half the real one."]}, "run_times": {"this_property": ["r²SCAN single point, 2 runs (20 atoms): 13 s (24 k-points) and 33 s (72 k-points) on 4 vCPUs.", "r²SCAN single point with band energies, 3 runs (20 atoms, 24 k-points): from 16 s (bands at 20 k-points) to 37 s (bands at 56 k-points) on 4 vCPUs, summing to 74 s.", "r²SCAN+SOC single point with band energies, 22 runs (20 atoms, 24 k-points): from 14 s (bands at 5 k-points) to 9.4 min (bands at 75 k-points) on 16 vCPUs, summing to 62 min.", "Gaussian-process model of a hybrid's correction to the bands, 3 runs: 1 s each on 4 vCPUs (Intel Xeon), summing to 3 s.", "HSE06+SOC single point with band energies, 4 runs (20 atoms, 8 k-points, light settings): from 95 s (bands at 6 k-points) to 3.5 min (bands at 9 k-points) on 32 vCPUs, summing to 11 min.", "BoltzTraP2, band interpolation and Boltzmann transport, 3 runs (20 atoms, 13 bands): from 7 s (667 irreducible k-points) to 29 s (1,327 irreducible k-points) on 4 vCPUs (AMD EPYC), summing to 58 s.", "Together these used 22 vCPU-hours."]}}